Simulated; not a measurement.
{"formula": "Cu3PSe3S", "space_group": "Cm", "property": "point defect", "of": {"defect": "Cu vacancy", "site": ["Cu", "2a", 0, 0, 0]}, "method": {"name": "r²SCAN supercell at one k-point, searched from several starting structures in PBEsol, corrected for its size, and set against HSE06's band edges", "program": "VASP 6.6.1, with our DFT code for the band edges and the permittivity, and pydefect 0.10.1 for the correction"}, "notes": ["The remaining notes are on the crystal's structure and ground state.", "r²SCAN puts Cu's and Ag's filled d levels too high, so such a compound's gap is typically 0.6 to 1.1 eV too narrow, and can close."], "structure": {"cell": {"a": 7.631, "b": 7.695, "c": 6.525, "beta": 125.21}, "sites": [["Cu", "2a", 0, 0, 0], ["Cu", "4b", 0.0215, 0.2646, 0.5257], ["P", "2a", 0.5215, 0, 0.0083], ["Se", "2a", 0.1551, 0, 0.7593], ["Se", "4b", 0.1388, 0.2603, 0.2568], ["S", "2a", 0.6315, 0, 0.7748]], "relaxed_in": "r²SCAN", "starting_structure": "a calculated one from the Open Quantum Materials Database"}, "values": {"host_band_gap_eV": 1.13, "stable_charges": [0, -1], "transition_levels": [{"charges": "0/-1", "above_valence_band_eV": 0.04, "below_conduction_band_eV": 1.09, "kind": "shallow acceptor"}], "formation_energy_with_fermi_level_at_valence_band_top_eV": {"0": 0.23, "-1": 0.27}, "formation_energy_with_fermi_level_in_mid_gap_eV": -0.3, "growth_for_these_energies": {"favours_the_defect": "most", "chemical_potentials_from_elements_at_0_K_eV": {"Cu": -0.41}, "in_equilibrium_with": ["the phases into which the crystal would decompose, in its place", "solid Cu₃PSe₄ from the Materials Project", "solid Cu₂PSe₄ from OQMD"]}, "opposite_growth": {"chemical_potentials_from_elements_at_0_K_eV": {"Cu": -0.15}, "in_equilibrium_with": ["the phases into which the crystal would decompose, in its place", "solid Cu₃PSe₄ from the Materials Project", "solid CuP₂ from the Materials Project", "solid CuSe from our own calculations"], "adds_to_formation_energy_eV": 0.26}}, "ground_state": {"method": "r²SCAN", "program": "our DFT code", "energy_above_hull_meV_per_atom": 11, "magnetic_order": "none"}, "notes_on_the_results": {"notes": ["Charges from +1 to −1 were calculated, in a supercell of 48 atoms whose images lie 10.1 Å apart. There, at one mean-value k-point, away from Γ, VASP relaxed seven defect structures with PBEsol, and then, with r²SCAN, the best at each charge that the defect held. A relaxation stops, often at its first step in the second functional, once it is predicted to gain under 4 meV more in the first or 8 meV in the second, and that gain is counted. One that runs out of steps may have up to 50 meV left. The size correction (after Kumagai and Oba) uses a static permittivity of 12.4 to 13.0 by axis, from our DFT code's perturbation theory with r²SCAN. That functional gives this crystal a direct gap of only 0.52 eV, so the permittivity is a rough one, from a coarse k-mesh that avoids the points of high symmetry. Of two sites it is on the one that is lowest at a charge of −1, by 0.02 eV in PBEsol. Its other charges were started only there, and on another site its levels may differ.", "Aligned by the mean electrostatic potential, HSE06's valence-band top lies 0.55 eV below r²SCAN's, and its conduction-band bottom 0.15 eV above r²SCAN's, whose gap is 0.43 eV with the supercell's settings. Unless it is said below, a deep level stays put while those edges move, so its depth changes by that edge's shift.", "The level (0/−1) is shallow: no deeper state of its hole was found by a search that began in PBEsol, and a hydrogen-like model with a calculated band mass of 0.49 free-electron masses binds it by roughly 0.042 eV.", "At a charge of −1, its nearest S (at first 2.30 Å away) moves by under 0.05 Å on average, and its 3 nearest Se (at first 2.44 Å away) move about 0.05 Å inwards.", "These energies put the crystal 9 meV per atom above its competing phases of other formulas, which is within the functional's error, so it is taken as level with them, which narrows the chemical potentials' range or fixes them.", "With the Fermi level less than 0.86 eV below the conduction-band bottom its energy is below zero, so it would form until it had pushed the Fermi level back.", "The remaining notes are on the crystal's structure and ground state.", "The crystal lies 11 meV per atom above another structure of this formula, one from our own calculations in space group Pmn2_1."], "on_the_method": {"known_error": "This sort of defect wasn't checked systematically, but donors' levels deeper than 0.1 eV were 0.4 eV from measured ones on average, and anion vacancies' 0.6 eV; formation energies were 0.5 eV off for Schottky and Frenkel pairs, nearly all in halides, and a like calculation of neutral oxygen vacancies was 0.8 eV off."}}, "run_times": {"this_property": ["Our DFT code, r²SCAN single point (8 atoms, 60 k-points): 7 s on 4 vCPUs (Intel Xeon 6975P-C).", "Our DFT code, HSE06 single point with band energies (8 atoms, 100 k-points, bands at 3 k-points): 86 s on 16 vCPUs (AMD EPYC).", "Our DFT code, r²SCAN single point with band energies (8 atoms, 128 k-points, bands at 4 k-points): 14 s on 4 vCPUs (AMD EPYC).", "Our DFT code, r²SCAN DFPT permittivity and Born charges with their ground state (8 atoms, 60 k-points): 2.8 min on 16 vCPUs (AMD EPYC).", "Our DFT code, r²SCAN DFPT Γ-point phonons with their ground state (8 atoms, 60 k-points): 11 min on 16 vCPUs (AMD EPYC).", "pydefect, finite-size charge corrections, 6 runs: 3 s each on 4 vCPUs (AMD EPYC), summing to 18 s.", "Its runs, timed or not, include those on the perfect crystal, and any on an element, but not those behind its hull of competing phases."]}}